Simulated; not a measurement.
{"material": "amorphous Zn₀.₉Al₀.₁O₀.₇₆N₀.₁₉ on Si", "family": "amorphous insulators on silicon, germanium and other cubic channels", "design": {"channel": "Si", "host": "Zn", "guest": "Al", "share": 0.1, "nitrogen": 0.2}, "what": "one cell of amorphous Zn₀.₉Al₀.₁O₀.₇₆N₀.₁₉", "formula": "Al7Zn63N13O54", "method": "Quenched from the melt with the learned potential PET-MAD, which also gave the vibrations, and relaxed with its cell in r²SCAN (our DFT code). The gap with vibrations is from one snapshot, so its difference from the gap at rest is noisy. A gap is at Γ. It passes over one filled level for every 20 anions, and up to as many empty ones that are spread over fewer than ten atoms. The optical permittivity is from r²SCAN in VASP.", "check_against_measurements": {"summary": "This method failed its check, against internal photoemission from one group on 12 channels and photoemission from seven groups on silicon. Between channels, a change in the insulator's conduction edge over the channel's valence edge was 0.68 eV off (root mean square), where 0.5 was allowed and predicting no change gives 0.70. A change of insulator was 0.69 eV off for electrons, against 0.64, and 0.87 for holes, against 0.92. Without silica, both were about twice as far off as predicting no change. Against internal photoemission, the conduction edges of insulators other than silica lay 0.5 eV too low on silicon, on average, and 0.5 eV too high on germanium. Barriers for holes were 0.7 eV too high on average, and Al₂O₃'s and HfO₂'s on silicon 0.9 to 2.3 eV too high. Nine of the alloy channels weren't compared, SiGe among them. The channel's gap, which the barrier for electrons subtracts, is unchecked, as are the density, the permittivity and the bonds.", "properties": {}}, "caveats": ["By our own rule, a cell is partly crystallised if its cations' strongest Bragg peak is over half a perfect crystal's. Glassy ones have 0.15 to 0.4 of it, and some lie between.", "The hybrid's gaps of these glasses can miss those of real films by about 2 eV either way. Silica's is 9.9 eV against a measured 8.9 (Afanas'ev and Stesmans, 2000)."], "quench_ps": 15.3, "partly_crystallised": false, "density_g_cm3": 4.853, "optical_permittivity_zz": 4.56, "gap_ev": {"r2scan": 1.007, "hse06": 2.041, "dielectric_dependent_pbe0": 2.498, "dielectric_dependent_pbe0_with_vibrations": 2.599}, "cations": {"Al": {"anions_around": 4.0, "median_bond_angstrom": 1.779}, "Zn": {"anions_around": 3.603, "median_bond_angstrom": 1.97}}, "largest_force_left_ev_angstrom": 0.03, "structure_from_learned_potential": {"lattice_angstrom": [[12.417, 0.0, 0.0], [0.0, 12.417, 0.0], [0.0, 0.0, 12.417]], "sites_fractional": [["O", 0.4502, 0.832, 0.8995], ["Zn", 0.2465, 0.3849, 0.3278], ["O", 0.0246, 0.9076, 0.9366], ["Zn", 0.5323, 0.1011, 0.4277], ["O", 0.8912, 0.0013, 0.3289], ["O", 0.4599, 0.5113, 0.3701], ["O", 0.9894, 0.5656, 0.7234], ["O", 0.2364, 0.7405, 0.0415], ["O", 0.3478, 0.3824, 0.0232], ["N", 0.2503, 0.1437, 0.0803], ["Zn", 0.2377, 0.3095, 0.5459], ["O", 0.2696, 0.1901, 0.6399], ["Zn", 0.0463, 0.94, 0.7797], ["Zn", 0.7375, 0.4459, 0.639], ["Al", 0.3728, 0.5021, 0.4828], ["Zn", 0.1036, 0.1184, 0.0997], ["N", 0.9038, 0.1219, 0.5715], ["Zn", 0.2584, 0.0943, 0.4178], ["N", 0.5264, 0.0582, 0.0592], ["Zn", 0.0511, 0.5292, 0.9416], ["O", 0.0256, 0.676, 0.9108], ["Zn", 0.0714, 0.4877, 0.1853], ["Zn", 0.3244, 0.7496, 0.921], ["Zn", 0.8214, 0.4467, 0.9113], ["Zn", 0.8787, 0.4211, 0.4111], ["Zn", 0.6672, 0.0951, 0.103], ["Zn", 0.7259, 0.2762, 0.8133], ["N", 0.351, 0.7569, 0.3477], ["Zn", 0.2673, 0.5863, 0.0829], ["O", 0.684, 0.9305, 0.7287], ["Zn", 0.8812, 0.1292, 0.2276], ["Zn", 0.2073, 0.7772, 0.6546], ["O", 0.2348, 0.4768, 0.4524], ["Zn", 0.5223, 0.1571, 0.9404], ["Zn", 0.5034, 0.9055, 0.0419], ["N", 0.6776, 0.8617, 0.2673], ["Zn", 0.4617, 0.3354, 0.3679], ["N", 0.1159, 0.8704, 0.2311], ["Zn", 0.2714, 0.1753, 0.9289], ["Zn", 0.6252, 0.5021, 0.3877], ["O", 0.968, 0.5596, 0.4401], ["O", 0.7455, 0.4109, 0.3353], ["Zn", 0.7306, 0.8823, 0.1087], ["O", 0.0878, 0.3055, 0.6381], ["O", 0.8796, 0.4054, 0.5823], ["O", 0.9292, 0.5312, 0.2243], ["O", 0.4865, 0.0764, 0.6205], ["O", 0.9734, 0.4103, 0.8947], ["O", 0.6109, 0.7899, 0.056], ["O", 0.7235, 0.1403, 0.732], ["Zn", 0.0525, 0.9863, 0.3192], ["Zn", 0.5662, 0.6265, 0.5968], ["O", 0.3929, 0.6081, 0.5735], ["Zn", 0.6993, 0.302, 0.0719], ["Zn", 0.8276, 0.0243, 0.4776], ["Zn", 0.8356, 0.8803, 0.6975], ["Zn", 0.785, 0.4903, 0.202], ["O", 0.0945, 0.0672, 0.7072], ["Al", 0.8694, 0.1278, 0.7136], ["Al", 0.4302, 0.4168, 0.1334], ["Zn", 0.7184, 0.0306, 0.8544], ["O", 0.7646, 0.4474, 0.0534], ["Zn", 0.8845, 0.7928, 0.941], ["O", 0.3787, 0.9172, 0.1514], ["Zn", 0.012, 0.8132, 0.547], ["O", 0.8868, 0.0084, 0.7937], ["O", 0.9063, 0.2442, 0.7843], ["O", 0.5629, 0.7806, 0.5169], ["Al", 0.0803, 0.252, 0.3177], ["Al", 0.9886, 0.6986, 0.7728], ["O", 0.6714, 0.2112, 0.9433], ["N", 0.6226, 0.493, 0.5476], ["O", 0.8593, 0.7598, 0.7961], ["Zn", 0.8207, 0.8611, 0.3237], ["Zn", 0.3776, 0.5741, 0.7385], ["O", 0.8666, 0.8014, 0.0884], ["Zn", 0.3981, 0.7512, 0.495], ["Zn", 0.9855, 0.8167, 0.1772], ["N", 0.4519, 0.4461, 0.7642], ["N", 0.4051, 0.2014, 0.8572], ["O", 0.1168, 0.6182, 0.2881], ["O", 0.6485, 0.5798, 0.2298], ["O", 0.1339, 0.3473, 0.222], ["O", 0.3468, 0.847, 0.6181], ["Zn", 0.5695, 0.7233, 0.9167], ["Zn", 0.6147, 0.8248, 0.6545], ["N", 0.064, 0.8039, 0.701], ["Zn", 0.384, 0.0781, 0.1128], ["O", 0.9766, 0.1465, 0.0232], ["Zn", 0.9758, 0.385, 0.7325], ["Zn", 0.1048, 0.7891, 0.9805], ["N", 0.7265, 0.429, 0.7918], ["Zn", 0.691, 0.2637, 0.3005], ["Zn", 0.1368, 0.5917, 0.4473], ["Zn", 0.424, 0.802, 0.745], ["Zn", 0.4034, 0.1625, 0.7132], ["Zn", 0.0425, 0.0541, 0.5601], ["O", 0.6639, 0.0159, 0.4792], ["O", 0.1463, 0.5065, 0.0545], ["Zn", 0.3913, 0.9768, 0.5499], ["Al", 0.9748, 0.6277, 0.3147], ["Zn", 0.3974, 0.3562, 0.8764], ["Zn", 0.9521, 0.5493, 0.5852], ["Zn", 0.6395, 0.7264, 0.2104], ["Zn", 0.0042, 0.2503, 0.9123], ["Zn", 0.4087, 0.6347, 0.2798], ["O", 0.399, 0.5581, 0.1491], ["O", 0.2976, 0.6965, 0.778], ["Zn", 0.5895, 0.4858, 0.8307], ["O", 0.5648, 0.5775, 0.9496], ["Zn", 0.6385, 0.0555, 0.632], ["O", 0.3952, 0.3649, 0.5203], ["Zn", 0.6238, 0.8779, 0.4098], ["O", 0.1404, 0.739, 0.4923], ["Zn", 0.1888, 0.7705, 0.3365], ["O", 0.8732, 0.8773, 0.5452], ["O", 0.3673, 0.3436, 0.2416], ["O", 0.1992, 0.24, 0.4011], ["O", 0.9272, 0.7559, 0.3161], ["Zn", 0.2506, 0.2962, 0.1145], ["N", 0.3967, 0.0262, 0.4021], ["Zn", 0.9597, 0.263, 0.5428], ["O", 0.5641, 0.3807, 0.1255], ["O", 0.9767, 0.3046, 0.3924], ["N", 0.7535, 0.1949, 0.1814], ["Al", 0.1493, 0.1969, 0.7169], ["O", 0.15, 0.2336, 0.8529], ["O", 0.0409, 0.1361, 0.247], ["Zn", 0.9151, 0.0214, 0.9623], ["Zn", 0.6171, 0.5234, 0.0793], ["O", 0.1331, 0.0079, 0.4507], ["O", 0.7627, 0.9929, 0.9984], ["Zn", 0.3927, 0.9029, 0.3088], ["Zn", 0.5096, 0.409, 0.6248], ["O", 0.5753, 0.2427, 0.3947], ["O", 0.5517, 0.7061, 0.7361], ["Zn", 0.238, 0.8706, 0.1455]]}, "structure_after_r2scan": {"lattice_angstrom": [[12.404, 0.576, 0.163], [0.576, 12.41, 0.089], [0.163, 0.089, 11.929]], "sites_fractional": [["O", 0.4387, 0.8208, 0.9293], ["Zn", 0.2067, 0.441, 0.3163], ["O", 0.0496, 0.8795, 0.9168], ["Zn", 0.5297, 0.1046, 0.4117], ["O", 0.8847, 0.9996, 0.3097], ["O", 0.4389, 0.5149, 0.3897], ["O", 0.0347, 0.5341, 0.7051], ["O", 0.2484, 0.728, 0.0385], ["O", 0.3642, 0.3625, 0.0381], ["N", 0.2525, 0.1392, 0.1053], ["Zn", 0.24, 0.2878, 0.5526], ["O", 0.2825, 0.145, 0.6335], ["Zn", 0.0387, 0.9158, 0.7584], ["Zn", 0.7354, 0.4544, 0.6479], ["Al", 0.3434, 0.5132, 0.5029], ["Zn", 0.1205, 0.0724, 0.1222], ["N", 0.9044, 0.1109, 0.5623], ["Zn", 0.2688, 0.11, 0.3813], ["N", 0.5368, 0.0549, 0.076], ["Zn", 0.073, 0.5009, 0.8892], ["O", 0.0402, 0.6557, 0.8907], ["Zn", 0.0442, 0.4608, 0.1198], ["Zn", 0.4019, 0.6811, 0.0077], ["Zn", 0.8222, 0.4435, 0.917], ["Zn", 0.8724, 0.4503, 0.4399], ["Zn", 0.6685, 0.1015, 0.1228], ["Zn", 0.7214, 0.2772, 0.8146], ["N", 0.3436, 0.7603, 0.3537], ["Zn", 0.2201, 0.5891, 0.1046], ["O", 0.6852, 0.9205, 0.7287], ["Zn", 0.8906, 0.1478, 0.1846], ["Zn", 0.2005, 0.7782, 0.6338], ["O", 0.207, 0.5198, 0.46], ["Zn", 0.5207, 0.162, 0.9577], ["Zn", 0.5147, 0.9072, 0.0363], ["N", 0.6948, 0.8633, 0.269], ["Zn", 0.4426, 0.348, 0.3825], ["N", 0.1266, 0.9203, 0.2015], ["Zn", 0.2688, 0.1647, 0.9454], ["Zn", 0.6075, 0.5191, 0.3955], ["O", 0.9672, 0.569, 0.4359], ["O", 0.7438, 0.4282, 0.3488], ["Zn", 0.7446, 0.8903, 0.1086], ["O", 0.0946, 0.2773, 0.6372], ["O", 0.8763, 0.3947, 0.5976], ["O", 0.9335, 0.539, 0.2018], ["O", 0.49, 0.0201, 0.6493], ["O", 0.973, 0.3906, 0.899], ["O", 0.6405, 0.7918, 0.0422], ["O", 0.7178, 0.1392, 0.7344], ["Zn", 0.0343, 0.0115, 0.3192], ["Zn", 0.5788, 0.6482, 0.6145], ["O", 0.3605, 0.6207, 0.5908], ["Zn", 0.6771, 0.3152, 0.0789], ["Zn", 0.8217, 0.0318, 0.4609], ["Zn", 0.8271, 0.8507, 0.6817], ["Zn", 0.8055, 0.4683, 0.2098], ["O", 0.1054, 0.0361, 0.6924], ["Al", 0.8639, 0.1137, 0.7121], ["Al", 0.4187, 0.4258, 0.1479], ["Zn", 0.7273, 0.0015, 0.853], ["O", 0.753, 0.4578, 0.0646], ["Zn", 0.9192, 0.7698, 0.9303], ["O", 0.3924, 0.9024, 0.1521], ["Zn", 0.9946, 0.7949, 0.5165], ["O", 0.885, 0.9862, 0.7824], ["O", 0.8995, 0.2242, 0.7899], ["O", 0.5556, 0.7907, 0.522], ["Al", 0.0765, 0.2672, 0.3185], ["Al", 0.9937, 0.6704, 0.7494], ["O", 0.626, 0.265, 0.943], ["N", 0.614, 0.5079, 0.5586], ["O", 0.8605, 0.7295, 0.7868], ["Zn", 0.8362, 0.8488, 0.3356], ["Zn", 0.3507, 0.5861, 0.7584], ["O", 0.8932, 0.8321, 0.0711], ["Zn", 0.3983, 0.7582, 0.5078], ["Zn", 0.0093, 0.8392, 0.1678], ["N", 0.4408, 0.4604, 0.784], ["N", 0.3984, 0.1958, 0.8665], ["O", 0.1387, 0.5925, 0.256], ["O", 0.5899, 0.6118, 0.2506], ["O", 0.1236, 0.3564, 0.2157], ["O", 0.3319, 0.8584, 0.6291], ["Zn", 0.5915, 0.7346, 0.9022], ["Zn", 0.5582, 0.869, 0.6674], ["N", 0.0488, 0.7803, 0.6709], ["Zn", 0.3909, 0.0706, 0.1294], ["O", 0.9821, 0.1121, 0.0392], ["Zn", 0.9731, 0.366, 0.7273], ["Zn", 0.1569, 0.7551, 0.9085], ["N", 0.7179, 0.4357, 0.8059], ["Zn", 0.6837, 0.2838, 0.3134], ["Zn", 0.2168, 0.6663, 0.3693], ["Zn", 0.3843, 0.8092, 0.7814], ["Zn", 0.4107, 0.1289, 0.7327], ["Zn", 0.0499, 0.0441, 0.5451], ["O", 0.6615, 0.0247, 0.474], ["O", 0.1574, 0.4836, 0.0194], ["Zn", 0.3568, 0.9997, 0.5609], ["Al", 0.9962, 0.6167, 0.2997], ["Zn", 0.3966, 0.3493, 0.8798], ["Zn", 0.0688, 0.5339, 0.5499], ["Zn", 0.6395, 0.7429, 0.2092], ["Zn", 0.9983, 0.2173, 0.9168], ["Zn", 0.428, 0.6399, 0.278], ["O", 0.3774, 0.5687, 0.1437], ["O", 0.2658, 0.7139, 0.7913], ["Zn", 0.5752, 0.4856, 0.8558], ["O", 0.541, 0.5983, 0.9703], ["Zn", 0.642, 0.0577, 0.6319], ["O", 0.3679, 0.3749, 0.5441], ["Zn", 0.631, 0.8793, 0.4166], ["O", 0.1408, 0.7728, 0.463], ["Zn", 0.1965, 0.87, 0.3504], ["O", 0.8506, 0.8621, 0.5144], ["O", 0.3426, 0.3682, 0.2602], ["O", 0.1944, 0.2471, 0.4015], ["O", 0.9628, 0.7547, 0.2981], ["Zn", 0.2586, 0.291, 0.1315], ["N", 0.4036, 0.0269, 0.4015], ["Zn", 0.9447, 0.2542, 0.5348], ["O", 0.557, 0.4007, 0.1675], ["O", 0.9718, 0.3279, 0.3968], ["N", 0.7465, 0.2097, 0.1861], ["Al", 0.155, 0.1604, 0.7133], ["O", 0.1451, 0.1922, 0.8549], ["O", 0.0328, 0.1568, 0.2516], ["Zn", 0.9295, 0.984, 0.9746], ["Zn", 0.6072, 0.5359, 0.1035], ["O", 0.1536, 0.0112, 0.4275], ["O", 0.7669, 0.0122, 0.0025], ["Zn", 0.4057, 0.899, 0.3117], ["Zn", 0.5018, 0.4339, 0.6371], ["O", 0.5635, 0.25, 0.405], ["O", 0.5425, 0.7299, 0.7468], ["Zn", 0.2538, 0.8576, 0.1239]]}, "run_times": ["r²SCAN and HSE06 on the channel's crystal in our DFT code (8 atoms): 26 s on 16 vCPUs (Intel Xeon).", "melt, quench and vibrations of the glass with PET-MAD, 6 runs (137 atoms): 1,464 to 2,942 s each on 4 vCPUs (AMD EPYC, Intel Xeon).", "r²SCAN relaxation of the glass in our DFT code, 6 runs (137 atoms): 277 to 1,744 s each on 16 vCPUs (Intel Xeon).", "levels of the glass in our DFT code, once with HSE06 and twice with dielectric-dependent PBE0, 6 runs (137 atoms): 796 to 1,626 s each on 16 vCPUs (Intel Xeon).", "melt and quench of the insulator on the channel with PET-MAD, 10 runs (259 atoms): 1,018 to 1,546 s each on 16 vCPUs (AMD EPYC, Intel Xeon).", "r²SCAN relaxation of the stack in our DFT code, 10 runs (259 atoms): 207 to 738 s each on 16 vCPUs (AMD EPYC, Intel Xeon)."]}